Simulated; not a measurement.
{"subject": "Segregation of Y to the coincidence interface of Cu(111) with β-Si3N4(0001)", "series": ["Guests at the coincidence interface of Cu(111) with β-Si3N4(0001), in which the guest changes", "Y at the interfaces of Cu (fcc), in which the other material or the faces that meet changes"], "method": "Plane-wave PAW r²SCAN, at a cutoff of 510 eV, with no spin–orbit coupling, zero-point energy or entropy. The periodic cell has 116 sites and one guest for every 0.50 nm² of the interface, 7.6 Å from its images. Its size is fixed, and its second interface, whose atoms are held, is 14.0 Å away across the Cu. The learned potential PET-MAD proposed forms at the interface from 20 starts. r²SCAN relaxed 4 of those forms, mostly the likeliest to be lowest. The perfect crystal, in a cell of 108 sites, was searched likewise. The starts had the guest both on sites and in holes, and an atom that it replaces goes to the perfect crystal. A guest beside a vacancy wasn't tried, and a large one may lie lower there. Nor was it tried on the sites of the Si3N4 or inside that, where it may lie lower. Relaxations ran to 0.015 eV/Å, looser than the program's default, on 6 k-points with a Gaussian smearing of 0.25 eV. Each energy is a single point on 42 k-points, at a smearing of 0.15 eV, with a search for lower electronic states, extrapolated to no smearing. In those the program solves a few k-points and interpolates to the rest, which isn't its default, and the search's trials take a coarser mesh. The other cells' meshes are about as dense. The other methods are such single points on r²SCAN's lowest structures, scaled to their own volume of Cu: PBEsol (480 eV, lengths × 0.9964) and RPBE (480 eV, lengths × 1.0269). Neighbours are an element's atoms up to 1.25 times as far as its nearest. A segregation energy is a form's energy less that of the guest's lowest form in the perfect crystal, so a negative one means that the interface binds it. Whether the guest would dissolve or precipitate isn't tested.", "known_errors": "In our tests on 6 cases at interfaces, twice the area moved the lowest segregation energy by 0.04 eV on average (8% of the mean size, and at most 0.11 eV), and the change in the work of separation by 0.07 eV on average (8% of the mean size, and at most 0.18 eV). Harder searches on other potentials found a form over 0.05 eV lower, in the bulk or at the interface, in none of 20 random cases, and on the faces in 4 of 20. None of those tests had a compound wire or SiO2. ", "lab_check": "Too few measurements could be compared to pass or fail our segregation energies at interfaces. Against the only one, a loosely measured enthalpy at Al's interface with Al₂O₃, r²SCAN bound the guest too weakly, by 57% of the measured size.", "clean_interface": {"method": "r²SCAN", "surface_cells_of_wire_and_partner": [9, 1], "angle_between_their_shortest_lattice_vectors_deg": 0.0, "wire_strain_percent": 0, "partner_principal_strains_percent": [-0.3, -0.3], "wire_thickness_A": 14.0, "partner_thickness_A": 11.8, "wire_atoms_in_a_full_layer": 9, "wire_atoms_added_at_the_interface": -3, "wires_outer_layers": [{"atoms": 6, "spacing_from_the_partners_first_layer_A": 1.36}], "pairs_across_the_interface": {"Cu-N": {"shortest_A": 2.0, "within_2.44_A": {"pairs_per_nm2": 12.0, "mean_A": 2.01}}, "Cu-Si": {"shortest_A": 2.43, "within_2.92_A": {"pairs_per_nm2": 12.0, "mean_A": 2.51}}}, "work_of_separation_J_m2": 2.74, "parted_face": "The faces keep the interface's own arrangement or number of atoms, so they aren't both perfect.", "work_of_adhesion_against_a_perfect_face_J_m2": 2.17, "work_of_parting_one_layer_within_the_wire_J_m2": 2.68, "found_by": "learned potentials' searches over translations and the number of the wire's atoms, with the lowest forms relaxed in r²SCAN. The orientation and termination were chosen, and the interface was kept sharp."}, "in_the_perfect_crystal": [{"form": "in place of Cu", "r²SCAN": {"site_without_the_guest": {"neighbours": "12 Cu at a mean 2.53 Å", "Voronoi_volume_A3": 11.4}, "guest_to_neighbours_A": {"Cu": [2.68, 2.68, 2.68, 2.68, 2.68, 2.68, 2.68, 2.68, 2.68, 2.68, 2.68, 2.68]}, "guest_Voronoi_volume_A3": 13.6, "largest_move_of_the_host_A": 0.15, "guest_Bader_charge_e": 1.51, "guest_Hirshfeld_moment_muB": 0.0}, "PBEsol": {"guest_Hirshfeld_moment_muB": 0.0}, "RPBE": {"guest_Hirshfeld_moment_muB": 0.0}}], "at_the_interface": [{"form": "off its site, 0.3 Å from the plane, with one Cu site left empty 1.6 Å away", "such_places_per_nm2": 6.02, "r²SCAN": {"site_without_the_guest": {"neighbours": "1 N at a mean 2.01 Å, 7 Cu at a mean 2.57 Å and 3 Si at a mean 2.94 Å", "Voronoi_volume_A3": 12.8}, "guest_off_that_site_A": 1.59, "guest_to_neighbours_A": {"N": [2.39, 2.42, 2.46, 2.86], "Cu": [2.68, 2.75, 2.79, 3.04, 3.08, 3.1, 3.15, 3.21], "Si": [2.94, 3.08, 3.23, 3.49]}, "guest_Voronoi_volume_A3": 15.8, "largest_move_of_the_host_A": 2.0, "guest_Bader_charge_e": 1.92, "guest_Hirshfeld_moment_muB": 0.0, "segregation_energy_eV": -2.43}, "PBEsol": {"guest_Hirshfeld_moment_muB": 0.0}, "RPBE": {"guest_Hirshfeld_moment_muB": 0.0}}, {"form": "in place of Cu, 1.7 Å from the plane (the roomiest site)", "such_places_per_nm2": 6.02, "r²SCAN": {"site_without_the_guest": {"neighbours": "10 Cu at a mean 2.51 Å", "Voronoi_volume_A3": 13.0}, "guest_off_that_site_A": 1.07, "guest_to_neighbours_A": {"N": [2.48, 3.09], "Cu": [2.67, 2.7, 2.71, 2.76, 2.79, 2.92, 2.93, 3.13, 3.32], "Si": [2.94, 2.97]}, "guest_Voronoi_volume_A3": 16.4, "largest_move_of_the_host_A": 0.65, "guest_Bader_charge_e": 1.72, "guest_Hirshfeld_moment_muB": 0.0, "segregation_energy_eV": -2.09}}, {"form": "in place of Cu, 0.3 Å from the plane", "such_places_per_nm2": 6.02, "r²SCAN": {"site_without_the_guest": {"neighbours": "1 N at a mean 2.00 Å, 7 Cu at a mean 2.52 Å and 2 Si at a mean 2.69 Å", "Voronoi_volume_A3": 12.2}, "guest_off_that_site_A": 1.15, "guest_to_neighbours_A": {"N": [2.32, 2.36, 2.84], "Cu": [2.7, 2.84, 2.88, 2.88, 2.97, 3.06, 3.28], "Si": [2.77, 2.93, 3.1]}, "guest_Voronoi_volume_A3": 16.4, "largest_move_of_the_host_A": 1.37, "guest_Bader_charge_e": 1.85, "guest_Hirshfeld_moment_muB": 0.0, "segregation_energy_eV": -1.86}}, {"form": "in place of Cu, 2.7 Å from the plane (the tightest site)", "such_places_per_nm2": 6.02, "r²SCAN": {"site_without_the_guest": {"neighbours": "12 Cu at a mean 2.53 Å", "Voronoi_volume_A3": 11.4}, "guest_to_neighbours_A": {"Cu": [2.6, 2.6, 2.61, 2.61, 2.62, 2.63, 2.66, 2.67, 2.67, 2.68, 2.72, 2.74]}, "guest_Voronoi_volume_A3": 13.1, "largest_move_of_the_host_A": 0.23, "guest_Bader_charge_e": 1.46, "guest_Hirshfeld_moment_muB": 0.0, "segregation_energy_eV": 0.47}}], "lowest_form": {"segregation_energy_eV": {"r²SCAN": -2.43, "PBEsol": -2.12, "RPBE": -2.27}, "agreement": "The methods agree on the sign. In r²SCAN, PBEsol and RPBE the interface binds the guest. They span 0.31 eV, or 13% of the largest."}, "cohesion": {"method": "The cell is parted between its two materials by 13 Å of vacuum, with a dipole correction, and relaxed. The change in the work of separation is the guest's energy on the faces less that in its lowest form at the interface (Rice and Wang's measure), so a positive one strengthens it and a negative one embrittles it. This is ideal brittle parting, with no plasticity, and it matters only as far as the guest gathers there. r²SCAN relaxed 7 of the potential's forms on the faces. The two materials stay joined at the cell's second interface.", "lab_check": "This sort missed its lab check, of the sign of a guest's effect on adhesion. With the guest in the lowest form that counted on either face, r²SCAN (in some cases r²SCAN+rVV10) had the right sign in 12 of 13 cases where it lowers a measured adhesion, and in 6 of 11 where it raises one (3 of 11 before we found values on oxides' faces unsound, and stopped counting them). With the guest kept on the wire's face those were 9 of 13 and 9 of 11. Most of the measurements are loose, and a bare face can be far more reactive than a real one.", "doubts": ["Some of these results are doubtful; see the notes after them."], "with_the_guest_on_the_face_of_the_wire": {"form": "in place of Cu, 0.5 Å beneath the outermost plane of the face of Cu, though open to the vacuum", "r²SCAN": {"site_without_the_guest": {"neighbours": "11 Cu at a mean 2.52 Å", "Voronoi_volume_A3": 12.2}, "guest_off_that_site_A": 1.45, "guest_to_neighbours_A": {"Cu": [2.91, 2.92, 2.92, 2.92, 2.92, 2.92, 2.99, 3.0, 3.0]}, "largest_move_of_the_host_A": 2.54, "guest_Bader_charge_e": 1.74, "guest_Hirshfeld_moment_muB": 0.0, "change_in_work_function_eV": -0.07, "segregation_energy_eV": -2.65}, "PBEsol": {"guest_Hirshfeld_moment_muB": 0.0}, "RPBE": {"guest_Hirshfeld_moment_muB": 0.0}, "change_in_work_of_separation_eV_per_guest": {"r²SCAN": -0.22, "PBEsol": -0.48, "RPBE": 0.33}, "at_this_coverage": {"r²SCAN": {"J_m2": -0.07, "percent_of_the_clean_work": -2.6}}, "agreement": "The methods disagree on the sign. In r²SCAN and PBEsol it lowers the work of this parting, which isn't the easiest. In RPBE it raises the work of this parting, which isn't the easiest. They span 0.81 eV, or 169% of the largest."}, "with_the_guest_on_the_face_of_the_other_material": {"form": "added, 0.7 Å beyond the outermost plane of the face of Si3N4", "r²SCAN": {"guest_to_neighbours_A": {"N": [2.26, 2.3, 2.34], "Si": [2.8, 3.01, 3.06, 3.3]}, "largest_move_of_the_host_A": 0.58, "guest_Bader_charge_e": 2.0, "guest_Hirshfeld_moment_muB": 0.05, "change_in_work_function_eV": -2.32, "segregation_energy_eV": -3.94}, "PBEsol": {"guest_Hirshfeld_moment_muB": 0.06}, "RPBE": {"guest_Hirshfeld_moment_muB": 0.05}, "change_in_work_of_separation_eV_per_guest": {"r²SCAN": -1.51, "PBEsol": -1.49, "RPBE": -0.67}, "at_this_coverage": {"r²SCAN": {"J_m2": -0.49, "percent_of_the_clean_work": -17.7}}, "agreement": "The methods agree on the sign. In r²SCAN, PBEsol and RPBE it lowers the work of separation of the interface. They span 0.84 eV, or 56% of the largest."}, "notes_on_the_results": {"doubts": ["In r²SCAN, on the faces, the final single point has forces of up to 0.30 eV/Å, so the form may lie somewhat lower.", "The clean Cu parts more easily within itself, so this isn't where the joint would break, and its own atoms may also gain by staying on the other face.", "So its faces are metastable, and the value of a guest that disturbs them is unsure by up to about 0.7 eV.", "The bare Si3N4 is rough and soft. "]}}, "structure": {"about": "The lowest form at the interface, relaxed in r²SCAN, in Å, from the guest outwards. The interface is normal to z.", "cell": [[7.585, 0.0, 0.0], [-3.792, 6.569, 0.0], [0.0, 0.0, 25.863]], "atoms": "Y 0.00 0.00 0.00; N -1.11 1.84 1.04; N -0.14 -0.30 2.40; N 2.17 -0.50 1.04; Cu -0.07 -2.60 -0.67; Cu 0.11 2.71 -0.42; Cu -0.15 0.96 -2.61; N -1.44 -2.25 1.03; Si -0.35 1.45 2.53; Cu 2.30 -1.94 -0.42; Si 1.47 -1.05 2.50; Cu -2.67 -1.47 -0.45; Cu 1.08 -1.36 -2.57; Cu -1.35 -1.30 -2.53; Cu 2.50 1.80 -0.90; Si -1.54 -1.35 2.49; Si 2.02 2.63 1.10; N 1.23 2.14 2.55; Cu -2.71 0.80 -2.34; Cu 2.33 0.71 -2.84; Si -3.76 0.04 0.96; N -2.96 -0.37 2.49; Si -2.48 2.89 0.99; N 1.27 -2.76 2.50; Cu -1.46 3.06 -2.38; Cu 1.17 3.10 -2.51; N -3.94 1.83 0.90; N -1.17 1.86 3.98; N 2.25 -0.57 3.96; Cu 3.63 -1.35 -2.48; Cu -0.15 -0.54 -4.62; N -1.52 -2.29 3.95; Cu -1.48 1.65 -4.53; Cu 1.09 1.67 -4.67; Si 2.08 2.56 3.98; Cu -2.70 -0.56 -4.53; Cu 2.37 -0.65 -4.70; N -0.15 -0.34 5.38; Si -3.75 0.13 3.94; Cu 1.11 -2.76 -4.65; Si -2.56 2.88 3.95; Cu -1.44 -2.73 -4.64; Si -0.34 1.37 5.41; Cu -3.94 2.94 -2.76; Si 1.43 -1.04 5.40; Si -1.53 -1.37 5.40; N -3.94 1.85 3.92; N 1.23 2.08 5.40; N -2.94 -0.37 5.39; N 1.25 -2.76 5.40; Cu -3.95 1.58 -4.69; Cu 3.62 -2.77 -4.53; Cu 1.10 0.21 -6.67; Cu -1.45 0.21 -6.61; Cu -0.16 -1.98 -6.66; Cu -0.19 2.40 -6.62; N -1.16 1.85 6.85; N 2.26 -0.59 6.84; Cu 2.37 -2.01 -6.68; N -1.55 -2.33 6.84; Cu 2.37 2.40 -6.68; Cu -2.70 2.39 -6.67; Si 2.06 2.51 6.86; Cu 3.63 0.19 -6.67; Si -3.74 0.11 6.85; Si -2.56 2.86 6.85; N -3.94 1.83 6.84; N -0.15 -0.37 8.29; Si -0.35 1.34 8.29; Cu 4.88 -1.98 -6.62; Si 1.43 -1.07 8.29; Si -1.54 -1.40 8.29; N 1.23 2.04 8.29; Cu -0.17 0.99 -8.67; N -2.93 -0.39 8.29; N 1.25 -2.78 8.30; Cu 1.11 -1.21 -8.69; Cu -1.43 -1.22 -8.67; Cu 2.38 0.99 -8.72; Cu -2.71 0.98 -8.71; Cu 1.10 3.16 -8.66; Cu -1.44 3.16 -8.68; Cu 3.64 -1.20 -8.68; N -1.17 1.82 9.72; N 2.27 -0.61 9.72; Cu -3.95 3.15 -8.73; N -1.55 -2.37 9.72; Si 2.05 2.48 9.77; Si -3.73 0.09 9.77; Si -2.57 2.84 9.77; Cu -0.16 -0.44 -10.68; N -3.94 1.80 9.80; Cu 1.12 1.75 -10.71; Cu -1.46 1.78 -10.70; Cu 2.42 -0.42 -10.70; Cu -2.68 -0.42 -10.72; Cu 1.10 -2.64 -10.73; Cu -1.43 -2.68 -10.71; N -0.15 -0.39 11.16; Si -0.35 1.37 11.16; Si 1.47 -1.10 11.16; Si -1.57 -1.43 11.16; N 1.22 2.02 11.20; Cu 3.64 -2.62 -10.66; N -2.93 -0.40 11.20; N 1.25 -2.78 11.20; Cu -3.95 1.75 -10.99; Cu 1.22 0.28 -12.67; Cu -1.42 0.46 -12.67; Cu -0.25 -1.91 -12.67; Cu -0.20 2.55 -12.65; Cu 2.42 -1.82 -12.65; Cu -2.67 -1.91 -12.65; Cu 2.28 2.51 12.84; Cu -2.65 2.62 12.84; Cu -3.88 0.27 12.84"}, "run_times": ["relaxations with the learned potential PET-MAD, which propose the guest's sites, 3 runs (108 to 116 atoms): 93 to 257 s each on 16 vCPUs (AMD EPYC, Intel Xeon).", "r²SCAN relaxation, 25 runs (108 to 117 atoms): 95 to 968 s each on 8 vCPUs (AMD EPYC, AMD EPYC 9755, Intel Xeon).", "r²SCAN single point, with a search for lower electronic states, in the DFT code, 3 runs (108 to 116 atoms): 29 to 62 s each on one H200.", "r²SCAN single point, with a search for lower electronic states, in the DFT code, 9 runs (108 to 117 atoms): 552 to 2,326 s each on 16 vCPUs (AMD EPYC, AMD EPYC 9755, Intel Xeon).", "PBEsol stresses of the perfect crystal, for its lattice, in the DFT code (1 atoms): 4 s on 16 vCPUs (AMD EPYC).", "PBEsol single point, with a search for lower electronic states, in the DFT code, 2 runs (108 to 116 atoms): 369 to 421 s each on 16 vCPUs (AMD EPYC, AMD EPYC 9755).", "PBEsol single point, with a search for lower electronic states, in the DFT code, 2 runs (108 to 116 atoms): 22 to 25 s each on one H200.", "RPBE stresses of the perfect crystal, for its lattice, in the DFT code (1 atoms): 5 s on 16 vCPUs (AMD EPYC).", "RPBE single point, with a search for lower electronic states, in the DFT code (108 atoms): 434 s on 16 vCPUs (Intel Xeon).", "RPBE single point, with a search for lower electronic states, in the DFT code, 5 runs (108 to 117 atoms): 20 to 38 s each on one H100.", "RPBE single point, with a search for lower electronic states, in the DFT code, 2 runs (116 atoms): 24 to 31 s each on one H200.", "PBEsol single point, with a search for lower electronic states, in the DFT code, 4 runs (116 to 117 atoms): 27 to 34 s each on one H100."]}